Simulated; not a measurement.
{"formula": "SrRh6SbAs3", "space_group": "P-6m2", "property": "plasma frequency and Fermi velocity", "method": {"name": "r²SCAN", "program": "The DFT code and BoltzTraP2 26.3.1", "known_error": "In our tests on 28 metals, its plasma frequencies missed the measured ones by 13% in the median and were mostly too high, most of all in the magnets Fe and FeSn, at 1.7 and 2.6 times the measured."}, "notes": ["BoltzTraP2 interpolated the bands from 629 irreducible k-points. The sums over the Fermi surface are at 300 K, without spin–orbit coupling. The plasma frequency is Drude's, unscreened. All electrons are taken to have one mean free path λ, which isn't calculated. Correlations that make electrons heavier are left out."], "structure": {"cell": {"a": 7.359, "c": 3.883}, "sites": [["Sr", "1a", 0, 0, 0], ["Rh", "3j", 0.5397, 0.4603, 0], ["Rh", "3k", 0.1962, 0.8038, 0.5], ["Sb", "1c", "1/3", "2/3", 0], ["As", "3k", 0.809, 0.191, 0.5]], "relaxed_in": "r²SCAN", "starting_structure": "a calculated one from the Open Quantum Materials Database"}, "values": {"plasma_frequency_eV": 2.84, "rms_fermi_velocity_1e5_m_per_s": 3.2, "resistivity_times_mean_free_path_1e-16_ohm_m2": 21.1, "lowest_plasma_frequency_eV": 2.79, "highest_plasma_frequency_eV": 2.94, "resistivity_times_mean_free_path_along_best_axis_1e-16_ohm_m2": 19.6, "resistivity_times_mean_free_path_along_worst_axis_1e-16_ohm_m2": 21.9}, "ground_state": {"method": "r²SCAN", "program": "dft", "energy_above_hull_meV_per_atom": 32, "magnetic_order": "none"}, "notes_on_the_results": {"notes": ["The plasma frequency is 2.79 eV in the ab plane and 2.94 along c, with a root mean square of 2.84. On their own k-mesh, these sums have 0.50 states per eV and atom at the Fermi level.", "The resistivity times λ is 21.9 × 10⁻¹⁶ Ω m² in the ab plane and 19.6 along c, with a harmonic mean of 21.1."]}, "run_times": {"this_property": ["r²SCAN single point with band energies (11 atoms, 270 k-points, bands at 56 k-points): 27 s on 4 vCPUs (AMD EPYC).", "r²SCAN single point with band energies, 6 runs (11 atoms, 270 k-points): from 17 s (bands at 108 k-points) to 44 s (bands at 629 k-points) on 16 vCPUs (AMD EPYC), summing to 3.1 min.", "BoltzTraP2, band interpolation and Boltzmann transport, 4 runs (11 atoms): from 3 s (4 bands, 56 irreducible k-points) to 6 s (5 bands, 629 irreducible k-points) on 4 vCPUs (AMD EPYC), summing to 17 s.", "Together these used 52 vCPU-minutes."]}}